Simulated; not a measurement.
{"formula": "Mg2TeS", "space_group": "P3m1", "property": "point defect", "of": {"defect": "interstitial Te"}, "method": {"name": "HSE06 supercell at one k-point, with the atoms held where r²SCAN+rVV10 left them after a search in PBEsol, and corrected for its size", "program": "VASP 6.6.1, with our DFT code for the band gap and the permittivities, and pydefect 0.10.1 for the correction"}, "notes": ["Charges from +2 to −2 were calculated, in a supercell of 48 atoms whose images lie 11.0 Å apart. There, at one mean-value k-point, away from Γ, VASP relaxed 22 defect structures with PBEsol, and then, with r²SCAN+rVV10, the best at each charge that the defect held. A relaxation stops, often at its first step in the second functional, once it is predicted to gain under 4 meV more in the first or 8 meV in the second, and that gain is counted. One that runs out of steps may have up to 50 meV left. The size correction (after Kumagai and Oba) uses a static permittivity of 7.0 to 7.7 by axis.", "The remaining notes are on the crystal's structure and ground state.", "The gap in r²SCAN+rVV10 is typically 20 to 30% too narrow, by our tests.", "With spin–orbit coupling a gap in r²SCAN+rVV10 is usually too narrow, so it needn't be nearer the real one than the gap without."], "caution": "Some of these results are doubtful; see the notes after them.", "values": {"host_band_gap_eV": 2.4, "stable_charges": [2, 0, -1, -2], "further_charges_may_be_stable": true, "transition_levels": [{"charges": "+2/0", "above_valence_band_eV": 0.03, "below_conduction_band_eV": 2.37}, {"charges": "0/-1", "above_valence_band_eV": 1.68, "below_conduction_band_eV": 0.71}, {"charges": "-1/-2", "above_valence_band_eV": 2.14, "below_conduction_band_eV": 0.26}]}, "structure": {"cell": {"a": 4.275, "c": 6.96}, "sites": [["Mg", "1a", 0, 0, 0], ["Mg", "1b", "1/3", "2/3", 0.4371], ["Te", "1a", 0, 0, 0.5984], ["S", "1b", "1/3", "2/3", 0.0867]], "relaxed_in": "r²SCAN+rVV10", "starting_structure": "a calculated one from the Open Quantum Materials Database"}, "ground_state": {"method": "r²SCAN+rVV10", "program": "our DFT code", "energy_above_hull_meV_per_atom": 91, "magnetic_order": "none"}, "notes_on_the_results": {"notes": ["VASP then ran HSE06 on five of the defect's structures and on the perfect cell, with the atoms held. Those are the states that were stable in r²SCAN or might become so, and the hybrid hasn't tested any other charge. The valence-band top is the perfect cell's highest level, moved by r²SCAN's step from its k-point to the true top, and the gap of 2.4 eV is HSE06's by our DFT code. These values leave out spin–orbit coupling, which narrows the ground state's gap by 0.27 eV.", "As the Fermi level rises through the gap, the defect's charge goes from +2 to 0, then −1, then −2. (+2/0) lies 0.03 eV above the valence-band top and 2.37 eV below the conduction-band bottom. It takes more than one electron at once, but there the charge +1 lies 0.02 eV higher, so near that a negative U isn't shown. (0/−1) lies 1.68 eV above the valence-band top and 0.71 eV below the conduction-band bottom. (−1/−2) lies 2.14 eV above the valence-band top and 0.26 eV below the conduction-band bottom.", "Counting from the valence-band top, the study from r²SCAN+rVV10's energies, in the same gap, has (+2/+1) at 0.00 eV; (+1/0) at 0.05 eV; (0/−1) at 1.52 eV; (−1/−2) at 2.24 eV.", "At a charge of −2, it has 6 Mg at 2.68 to 2.95 Å and 3 S at 3.20 Å, and 3 S atoms have moved 0.6 to 0.7 Å away from it. At a charge of −1, with one unpaired electron and 68% of the atoms' spin on one Te and one S, it has 4 Mg at 2.72 to 2.99 Å and 1 S at 3.05 Å, and one S atom has moved 2.3 Å away from it. At a charge of 0, it has 3 Mg at 2.67 to 3.16 Å, 1 S at 2.69 Å and 1 Te at 2.95 Å, and one S atom has moved 1.5 Å away from it. At a charge of +2, it has 1 S at 2.60 Å, 1 Mg at 2.83 Å and 2 Te at 3.00 Å, and one Mg atom has moved 2.2 Å away from it.", "At a charge of +2, 0 and −2 at least one starting structure didn't settle, or rearranged the whole cell, and is left out. That near the valence-band top, and at so high a charge, (+2/0) may not lie in the gap at all, given the error of the correction for the cell's size. That near the conduction-band bottom, and at so high a charge, (−1/−2) may not lie in the gap at all, given the error of the correction for the cell's size.", "Each charge's spin was chosen at a k-point that splits degenerate levels, and in PBEsol unless another came close there, so a higher one may be the true one. Only its likeliest places were calculated, so a lower one may have been missed. At a charge of −1 and +2 it has pushed one S so far that it may have taken that atom's site, and left that atom as the interstitial. The two may then cost less apart. Only the nearest neighbours are listed, so longer bonds may be left out.", "The remaining notes are on the crystal's structure and ground state.", "Another structure of this formula, one from Alexandria in space group I-42d, lies 35 meV per atom below the crystal."], "on_the_method": {"known_error": "This sort of defect wasn't checked systematically, but donors' levels deeper than 0.1 eV were 0.3 eV from measured ones on average, and anion vacancies' 0.5 eV."}}, "run_times": {"this_property": ["Our DFT code, r²SCAN single point, 2 runs (4 atoms): 9 s (108 k-points) and 10 s (450 k-points) on 4 vCPUs (AMD EPYC).", "Our DFT code, r²SCAN single point with band energies, 2 runs (4 atoms, 108 k-points): 6 s (bands at 3 k-points) and 11 s (bands at 69 k-points) on 4 vCPUs (AMD EPYC).", "Our DFT code, HSE06 single point (4 atoms, 108 k-points): 23 s on 16 vCPUs (Intel Xeon).", "Our DFT code, r²SCAN single point with band energies (4 atoms, 240 k-points, bands at 4 k-points): 4 s on 4 vCPUs (Intel Xeon).", "Our DFT code, r²SCAN DFPT Γ-point phonons, permittivity and Born charges with their ground state (4 atoms, 196 k-points, further k-points of its own for the field's response): 49 s on 4 vCPUs (Intel Xeon).", "pydefect, finite-size charge corrections, 22 runs: 1 to 3 s each on 4 vCPUs (AMD EPYC), summing to 51 s.", "Its runs, timed or not, include those on the perfect crystal, and the semilocal search for the defect's structures."]}}